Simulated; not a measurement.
{"formula": "Gd5Sb3", "space_group": "P6_3/mcm", "property": "Mössbauer parameters", "of": {"nucleus": "121Sb"}, "method": {"name": "r²SCAN+rVV10", "program": "dft", "known_error": "In our tests its isomer shifts missed 16 measured ones by 0.5 mm/s on average, and its quadrupole couplings missed 83 measured ones of various elements, three of them Sb's, by 10% in the median."}, "notes": ["The parameters are for atoms at rest. Velocities are for the γ ray of 37.13 keV. The coupling is eQVzz, for the ground level's tabulated quadrupole moment Q of −543 mb (Stone, IAEA, INDC(NDS)-0833, 2021).", "The hyperfine field rests on the calculated magnetic order, leaves out its orbital and dipolar parts, and isn't given as a value. At Sb in Pd₂MnSb it was 15% too large (Phys. Rev. C 13, OSTI 7362589).", "The isomer shift is against InSb, from the density at the nucleus by a straight line that is fitted to the measured shifts of 16 sites. In our tests that line put InSb itself at +0.47 mm/s, and not at zero. How well it ranks similar crystals hasn't been tested.", "Spin–orbit coupling is left out, which can move the gradients at and beside Gd and Sb. In our tests it moved some heavy elements' by next to nothing, and Bi's in Bi₂Se₃ by over half.", "The gradients are those of the magnetic state, whose order, uneven filling of the orbitals or slight distortion can give a site a gradient or an asymmetry that the structure's symmetry forbids."], "caution": "The crystal's structure or ground state is in some doubt; see the notes after the results.", "values": {"sites": {"Sb": {"isomer_shift_mm_per_s": 1.62, "quadrupole_coupling_mm_per_s": -2.86, "Vzz_1e21_V_per_m2": 6.51, "asymmetry": 0.33, "Vzz_axis": "along c", "contact_hyperfine_field_T": null}}}, "structure": {"cell": {"a": 9.074, "c": 6.347}, "sites": [["Gd", "4d", "1/3", "2/3", 0], ["Gd", "6g", 0.2513, 0, 0.25], ["Sb", "6g", 0.6132, 0, 0.25]], "relaxed_in": "r²SCAN+rVV10", "starting_structure": "a calculated one from the Open Quantum Materials Database"}, "ground_state": {"method": "r²SCAN+rVV10", "program": "dft", "energy_above_hull_meV_per_atom": 4, "magnetic_order": "ferromagnetic"}, "notes_on_the_results": {"notes": ["At Sb the calculation gives a contact hyperfine field of −38.4 T, counted as positive along the crystal's net spin moment.", "By Löwdin's projections, Sb's valence shell holds 1.47 s and 3.79 p electrons, of which the p orbital along the axis of Vzz holds 1.25 electrons, and the two across it 1.27 each on average. These counts move charge from anions to cations, so they compare only between sites with like neighbours, and to about 0.03 electron. In our tests an imbalance of under 0.2 electron followed the gradient poorly. In a few test crystals an s electron was worth about −19 mm/s of shift, and a p electron +1.", "The remaining notes are on the crystal's structure and ground state.", "r²SCAN+rVV10 can choose the wrong magnetic order in a metal."]}, "run_times": {"this_property": ["r²SCAN+rVV10 single point with electric field gradients, 2 runs (16 atoms, spin-polarised): 93 s (288 k-points) and 2.0 min (490 k-points) on 16 vCPUs (AMD EPYC).", "r²SCAN+rVV10 single point (16 atoms, 288 k-points, spin-polarised): 1.9 min on 16 vCPUs (AMD EPYC).", "Together these used 88 vCPU-minutes."]}}